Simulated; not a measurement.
{"formula": "YTeSe", "space_group": "Immm", "property": "orbital make-up of the electronic states", "method": {"name": "r²SCAN+rVV10, with Löwdin's projections of the states", "program": "our DFT code", "known_error": "In our tests on 61 crystals, our DFT code and VASP agreed within 0.05 eV on a centre and 1 point on a share nine times in ten, but another choice of orbitals often changes a share by 10 to 60% of itself, and typically moves a centre by 0.1 eV, or by 0.3 for an early metal's d and 0.7 for a metal's p."}, "notes": ["Our DFT code projects the states on free atoms' orbitals, made orthogonal by Löwdin's method, and our own script averages over energy, so counts and shares are approximate.", "A shell's centre is the mean energy of the middle 80% of its filled states, over all its element's atoms, and its marks are the means around their 10% and 90% points. Its count includes its share of the bonds, so a formally empty shell has one too.", "Energies are from the Fermi level, and states are counted down to −17 eV. A shell may have gaps between its marks, so its centre is a mean and needn't be a level. Weight in a distant band can pull a mark far out, and the centre too.", "Densities of states are of both spins, and are converged to about 5%, except beside narrow peaks and in dips. Those at the Fermi level are averaged over about 0.1 eV, so beside a steep edge they take in its tail.", "The rest of the states lies in shells that aren't named, such as most elements' outer s, or in no orbital, as between the atoms. Most metals' empty p shells aren't projected on, so their neighbours' counts and shares take in part of that weight.", "The d shell of Y is wide enough to take in part of the neighbours' states, so its weight in the filled states and at the Fermi level can be too high.", "These states are calculated without spin–orbit coupling, which would split Se 4p and Te 5p."], "structure": {"cell": {"a": 4.15, "b": 5.757, "c": 13.859}, "sites": [["Y", "4i", 0, 0, 0.3452], ["Te", "4g", 0, 0.2475, 0], ["Se", "4j", 0.5, 0, 0.2109]], "relaxed_in": "r²SCAN+rVV10", "starting_structure": "a calculated one from the Alexandria database"}, "values": {"filled_shells": {"Y 4d": {"electrons_per_atom": 1.9, "centre_eV": null, "lower_mark_eV": null, "upper_mark_eV": -0.8}, "Te 5s": {"electrons_per_atom": 1.8, "centre_eV": -11.02, "lower_mark_eV": -12.6, "upper_mark_eV": -6.8}, "Te 5p": {"electrons_per_atom": 4.3, "centre_eV": -2.55, "lower_mark_eV": null, "upper_mark_eV": -0.6}, "Se 4p": {"electrons_per_atom": 4.7, "centre_eV": -2.02, "lower_mark_eV": -3.6, "upper_mark_eV": -0.8}}, "states_at_the_fermi_level_per_eV_per_atom": 0.17, "mean_states_per_eV_per_atom_in_ranges_from_the_fermi_level": {"−1.5 to 0 eV": 0.78, "−0.3 to 0 eV": 0.26, "0 to 0.3 eV": 0.15, "0 to 1.5 eV": 0.072}, "shares_at_the_fermi_level_percent": {"Te 5p": 66, "Se 4p": 17, "Y 4d": 11, "Te 5s": 4, "the rest": 2}, "states_at_the_fermi_level_per_eV_per_atom_of_its_element": {"Y 4d": 0.055, "Te 5s": 0.021, "Te 5p": 0.33, "Se 4p": 0.088}}, "ground_state": {"method": "r²SCAN+rVV10", "program": "our DFT code", "energy_above_hull_meV_per_atom": 28, "magnetic_order": "none"}, "notes_on_the_results": {"notes": ["Part of Y 4d lies far down, among the s bands, which pull its lower mark down to −10.3 eV, and can pull its centre too, which comes out at −2.85 eV, so neither is given as a value.", "Part of Te 5p lies far down, among the s bands, which pull its lower mark down to −5.6 eV, so that isn't given as a value.", "Within 1.5 eV of the Fermi level the density of states, per eV and atom and averaged over about 0.1 eV, is highest (1.21) at −0.75 eV. Within 1.5 eV of the Fermi level it is lowest (0.049) at +0.90 eV."]}, "run_times": {"this_property": ["Our DFT code, r²SCAN+rVV10 single point with density of states (6 atoms, 9×9×9 k-mesh, 17×17×17 k-mesh for the density of states): 31 s on 16 vCPUs (AMD EPYC)."]}}